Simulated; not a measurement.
{"formula": "Cu2MgGaS4", "space_group": "I-42m", "property": "Bader charges", "method": {"name": "r²SCAN, with Bader's analysis of the density", "program": "our DFT code", "known_error": "In our tests on over 100 crystals, our DFT code's and VASP's mean charges of an element differed by 0.01 e in the median, and by about 0.3 e at most, in perchlorates, where our DFT code's match a calculation with all the electrons."}, "notes": ["A Bader charge is not an oxidation state: in a salt it's usually smaller, and in an alloy it also counts how the atoms share the space.", "Our own script averages the atoms' charges, and gives any maximum of the density on a bond between two like atoms of a non-metal or metalloid to those atoms.", "Electrons between the atoms, as in an electride, count as an atom's unless the density has a maximum there."], "caution": "The crystal's structure or ground state is in some doubt; see the notes after the results.", "structure": {"cell": {"a": 5.381, "c": 10.672}, "sites": [["Cu", "4d", 0, 0.5, 0.25], ["Mg", "2a", 0, 0, 0], ["Ga", "2b", 0, 0, 0.5], ["S", "8i", 0.2379, 0.2379, 0.3692]], "relaxed_in": "r²SCAN", "starting_structure": "a calculated one from the Alexandria database"}, "values": {"mean_charges_e": {"Cu": 0.62, "Mg": 1.67, "Ga": 1.3, "S": -1.05}, "mean_basin_volumes_Å3": {"Cu": 13.6, "Mg": 6.3, "Ga": 12.5, "S": 27.1}}, "ground_state": {"method": "r²SCAN", "program": "our DFT code", "energy_above_hull_meV_per_atom": 46, "magnetic_order": "ferromagnetic", "kind_of_order_is_decided_in_this_method": false}, "notes_on_the_results": {"notes": ["The remaining notes are on the crystal's structure and ground state.", "The magnetic order is undecided, since the lowest states are too close to rank with confidence. DFT often gives a metal weak moments that the real one lacks, so this one's may not be real."]}, "run_times": {"this_property": ["Our DFT code, r²SCAN single point with Bader charges (8 atoms, 600 k-points, spin-polarised): 81 s on 4 vCPUs (AMD EPYC)."]}}